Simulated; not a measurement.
{"formula": "AlN", "space_group": "P6_3mc", "property": "a dopant's or impurity's charge states, levels and formation energy", "of": {"defect": "As on Al's site"}, "series": ["Guests on Al's site in AlN (P6_3mc)", "As on Al's site in different crystals"], "results": {"r²SCAN": {"method": {"name": "r²SCAN supercell at one k-point, searched from several starting structures in PBEsol, corrected for its size, and set against HSE06's band edges, with the energies of the states that are stable or nearly so from a larger supercell of 156 atoms", "program": "VASP 6.6.1 for the supercells and the alignment of the band edges, and our DFT code for the host's permittivities, gap in HSE06 and competing phases, with our own scripts for the search, the relaxations and the size correction", "known_error": "As it's run here, against 16 measured levels of s and p elements on a site (12 in Si or Ge), this method was 0.09 eV off on average, or 7% of the gap (34% at worst), where guessing mid-gap is 31% off. That passed our mark. It gave no value for 2 more. The tests of the method as it's run here weren't blind: the calculation, and our rules for which values count, were refined after results on those cases had been seen, though nothing was fitted to them. Formation energies were checked only for 8 interstitial 3d metals in Si, and were 0.43 eV (16%) from measured ones on average, and mostly too low.", "formation_energies": "They are VASP's, all lowered by 0.05 eV, which is our DFT code's difference from it on single points at a charge of +2, each with its own elements. That is because VASP's PAW files here are lighter."}, "values": {"host_band_gap_in_HSE06_eV": 5.6, "stable_charges": [2, 0, -1, -2], "transition_levels": [{"charges": "+2/0", "above_valence_band_eV": 3.27, "below_conduction_band_eV": 2.33}, {"charges": "0/-1", "above_valence_band_eV": 4.62, "below_conduction_band_eV": 0.98}, {"charges": "-1/-2", "above_valence_band_eV": 4.64, "below_conduction_band_eV": 0.96}], "formation_energy_with_fermi_level_at_valence_band_top_eV": {"+2": -2.06, "+1": 1.37, "0": 4.47, "-1": 9.09, "-2": 13.72, "-3": 19.35, "-4": 25.0}, "formation_energy_with_fermi_level_in_mid_gap_eV": 3.53, "growth_for_these_energies": {"favours_the_defect": "most", "chemical_potentials_from_elements_at_0_K_eV": {"As": 0.0, "Al": -2.23}, "in_equilibrium_with": ["elemental As", "N₂ gas at 1000 K and 1 bar"]}, "unpaired_electrons": {"+2": 0, "0": 0, "-1": 1, "-2": 0}, "capture_of_a_carrier": {"charge_before": 0, "captures": "hole", "zero_phonon_line_eV": 3.09, "relaxation_energy_eV": 1.25, "mean_phonon_energy_meV": 57, "classical_barrier_to_nonradiative_capture_eV": 0.68, "emission_peak_if_radiative_eV": 1.84, "emission_width_at_300_K_eV": 0.7}}, "bader_charges": {"method": "Bader's partition of r²SCAN's density in our DFT code, on VASP's structures and spins, in units of e. They are usually much smaller than formal charges.", "by_the_cell's_charge": {"+2": {"guest": 2.25, "atom_that_it_replaces": 2.5, "nearest_neighbours": [{"element": "N", "count": 4, "mean_charge": -2.06, "in_the_perfect_crystal": -2.5}]}, "0": {"atom_that_it_replaces": 2.5, "nearest_neighbours": [{"element": "N", "count": 3, "mean_charge": -2.14, "in_the_perfect_crystal": -2.5}]}, "−1": {"guest": 0.72, "atom_that_it_replaces": 2.5, "nearest_neighbours": [{"element": "N", "count": 2, "mean_charge": -2.17, "in_the_perfect_crystal": -2.5}]}, "−2": {"guest": 0.17, "atom_that_it_replaces": 2.5, "nearest_neighbours": [{"element": "N", "count": 2, "mean_charge": -2.2, "in_the_perfect_crystal": -2.5}]}}}, "second_code": {"method": "Our DFT code repeated the stable states in r²SCAN as single points on VASP's structures and spins, with its own PAW files and its own energies of the elements. It then searched each for a lower electronic state, with the spin free and the atoms held. The structures, the band edges, any change in a larger supercell and any hydrogen-like estimate are taken from the first calculation, so those aren't checked.", "levels_above_valence_band": {"(+2/0)": {"VASP_eV": 3.27, "dft_eV": 3.27, "difference_as_percent_of_the_gap": 0.1}, "(0/−1)": {"VASP_eV": 4.62, "dft_eV": 4.62, "difference_as_percent_of_the_gap": 0.1}, "(−1/−2)": {"VASP_eV": 4.64, "dft_eV": 4.61, "difference_as_percent_of_the_gap": -0.4}}, "formation_energy_from_the_elements_in_mid_gap": {"VASP_eV": 5.81, "dft_eV": 5.76, "difference_as_percent": -0.9}, "search_by_charge": {"+2": "It found no state more than 0.05 eV lower.", "0": "It found no state more than 0.05 eV lower.", "−1": "It found no state more than 0.05 eV lower.", "−2": "It found no state more than 0.05 eV lower."}}, "g0w0": {"method": "Our DFT code ran G₀W₀ from r²SCAN, without spin–orbit coupling, on the host's own cell, with a k-mesh of 5×5×3, and on the defect's closed shells, with the supercell's 64 sites and one k-point. A closed shell's quasiparticle gives the level with the atoms held, and our own code corrects that for the cell's size, taking its charge as a point. VASP's energy of the relaxation that follows is added where an electron leaves, and subtracted where one arrives. A level that takes several electrons at once is the mean of its steps. These levels weren't converged in the cell's size or checked against measurements, and a d or f level can depend strongly on the functional from which G₀W₀ starts.", "host's_gap_eV": 6.4, "levels": {"(+2/0)": {"r²SCAN's_level_as_percent_of_HSE06's_gap": 58, "G₀W₀'s_level_above_its_valence_band_eV": 3.54, "as_percent_of_its_gap": 55, "steps": [{"from_charge": 2, "to_charge": 1, "G₀W₀'s_level_with_the_atoms_held_eV": 5.03, "r²SCAN's_relaxation_energy_eV": 1.17, "change_in_a_larger_supercell_eV": 0.01}, {"from_charge": 0, "to_charge": 1, "G₀W₀'s_level_with_the_atoms_held_eV": 1.8, "r²SCAN's_relaxation_energy_eV": 1.25, "change_in_a_larger_supercell_eV": 0.17}]}, "(0/−1)": {"r²SCAN's_level_as_percent_of_HSE06's_gap": 83, "G₀W₀'s_level_above_its_valence_band_eV": 5.03, "as_percent_of_its_gap": 79, "steps": [{"from_charge": 0, "to_charge": -1, "G₀W₀'s_level_with_the_atoms_held_eV": 6.53, "r²SCAN's_relaxation_energy_eV": 1.45, "change_in_a_larger_supercell_eV": -0.05}]}, "(−1/−2)": {"r²SCAN's_level_as_percent_of_HSE06's_gap": 83, "G₀W₀'s_level_above_its_valence_band_eV": 4.9, "as_percent_of_its_gap": 77, "steps": [{"from_charge": -2, "to_charge": -1, "G₀W₀'s_level_with_the_atoms_held_eV": 3.97, "r²SCAN's_relaxation_energy_eV": 0.89, "change_in_a_larger_supercell_eV": 0.03}]}}}}, "HSE06": {"method": {"name": "HSE06 supercell at one k-point, with the atoms relaxed from where r²SCAN left them after a search in PBEsol, and corrected for its size, with r²SCAN's changes of energy in a larger supercell of 156 atoms", "program": "Our DFT code, after the semilocal runs in VASP 6.6.1, with our own scripts for the search, the relaxations and the size correction", "known_error": "As it's run here, against 18 measured levels of s and p elements on a site (13 in Si or Ge), this method was 0.08 eV off on average, or 9% of the gap (36% at worst), and mostly too high, where guessing mid-gap is 32% off. That passed our mark. The tests of the method as it's run here weren't blind: the calculation, and our rules for which values count, were refined after results on those cases had been seen, though nothing was fitted to them."}, "values": {"host_band_gap_eV": 5.6, "stable_charges": [2, 0, -2, -4], "further_charges_may_be_stable": true, "transition_levels": [{"charges": "+2/0", "above_valence_band_eV": 3.26, "below_conduction_band_eV": 2.34}, {"charges": "0/-2", "above_valence_band_eV": 4.55, "below_conduction_band_eV": 1.04}, {"charges": "-2/-4", "above_valence_band_eV": 5.54, "below_conduction_band_eV": 0.06}]}}, "DD-RSH-CAM": {"method": {"name": "DD-RSH-CAM supercell at one k-point, with the atoms relaxed from where r²SCAN left them after a search in PBEsol, and corrected for its size, with r²SCAN's changes of energy in a larger supercell of 156 atoms", "program": "Our DFT code, after the semilocal runs in VASP 6.6.1, with our own scripts for the search, the relaxations and the size correction", "known_error": "As it's run here, against 16 measured levels of s and p elements on a site (13 in Si or Ge), this method was 0.10 eV off on average, or 10% of the gap (42% at worst), and mostly too high, where guessing mid-gap is 31% off. That passed our mark. It gave no value for 2 more. The tests of the method as it's run here weren't blind: the calculation, and our rules for which values count, were refined after results on those cases had been seen, though nothing was fitted to them."}, "values": {"host_band_gap_eV": 6.4, "stable_charges": [2, 0, -2, -4], "further_charges_may_be_stable": true, "transition_levels": [{"charges": "+2/0", "above_valence_band_eV": 3.95, "below_conduction_band_eV": 2.45}, {"charges": "0/-2", "above_valence_band_eV": 5.18, "below_conduction_band_eV": 1.22}, {"charges": "-2/-4", "above_valence_band_eV": 6.15, "below_conduction_band_eV": 0.25}]}}}, "formation_energy_from_the_elements_in_mid_gap": {"about": "The guest comes from its element at 0 K, and any atom that it replaces returns to its own, so no compound limits their chemical potentials. The Fermi level is in the middle of HSE06's gap, and each method has its own lowest charge there. The elements have r²SCAN's structures and magnetic orders in each method, but for weak moments and moves worth under 0.05 eV, and any change that r²SCAN found in a larger supercell is added in each. Unless it's noted otherwise, the r²SCAN and rev-vdW-DF2 values are VASP's, shifted by our DFT code's difference from it on single points in r²SCAN. The HSE06 value comes from the same code and supercells as its levels, with no dispersion forces. The rev-vdW-DF2 value comes from single points in VASP on r²SCAN's structures and spins, at each charge within 0.5 eV of the lowest in r²SCAN. HSE06's and rev-vdW-DF2's formation energies haven't been checked against measurements.", "r²SCAN": {"program": "VASP, shifted towards our DFT code", "charge": 2, "energy_eV": 5.76}, "HSE06": {"program": "our DFT code", "charge": 2, "energy_eV": 5.63, "by_charge_with_fermi_level_at_valence_band_top_eV": {"+2": 0.04, "0": 6.56, "−2": 15.67, "−4": 26.74}}, "rev-vdW-DF2": {"program": "VASP, shifted towards our DFT code", "charge": 2, "energy_eV": 5.74}, "agreement": {"on_the_sign": "they agree", "spread_eV": 0.13, "spread_as_percent_of_the_mean_size": 2}}, "explaining_quantities": {"about": "These are for the first supercell, and the charges that came out stable, except those whose energy is only an estimate. Each functional relaxes from the last one's structure, and stops once it's predicted to gain under 8 meV more (16 in r²SCAN, after its first step), so distances may be a few hundredths of an Å off its own minimum, or still the last one's. One k-point can split bonds that should be equal, by as much as 6% for a soft centre in a narrow gap, and so a splitting of that size doesn't show a real distortion. A guest's move off its site may be false too. Orbitals are Kohn–Sham ones at the supercell's one k-point, which misses the band edges, and count from that functional's own valence-band top with no correction for the cell's charge, so they aren't transition levels. The nearest atoms needn't all be bonded.", "host_band_edges_on_r²SCAN's_structure_with_the_mean_potentials_aligned": {"r²SCAN": {"valence_band_top_eV": 0.0, "conduction_band_bottom_eV": 4.91}, "HSE06": {"valence_band_top_eV": -0.65, "conduction_band_bottom_eV": 4.95}}, "host_static_permittivity_in_r²SCAN_principal_values": [7.8, 7.8, 9.2], "r²SCAN": {"moments_and_shares": "within VASP's atomic spheres", "nearest_atoms_of_the_replaced_atom_Å": {"N": [1.89, 1.89, 1.89, 1.9]}, "by_charge": {"+2": {"no_atom_moved_in_this_functional": true, "nearest_atoms_Å": {"N": [1.83, 1.83, 1.83, 1.84]}, "guest_off_its_site_Å": 0.01, "largest_move_of_a_host_atom_Å": 0.07, "the_cell's_moment_μB": 0, "highest_filled_orbital": {"eV": -0.28, "percent_on_the_guest": 0}, "lowest_empty_orbital": {"eV": 4.21, "percent_on_the_guest": 30}}, "0": {"nearest_atoms_Å": {"N": [1.93, 1.93, 1.93, 2.71]}, "guest_off_its_site_Å": 0.02, "largest_move_of_a_host_atom_Å": 0.79, "the_cell's_moment_μB": 0, "highest_filled_orbital": {"eV": 1.69, "percent_on_the_guest": 25}, "lowest_empty_orbital": {"eV": 4.92, "percent_on_the_guest": 42}}, "-1": {"nearest_atoms_Å": {"N": [1.96, 1.96, 2.48, 2.57]}, "guest_off_its_site_Å": 0.37, "largest_move_of_a_host_atom_Å": 0.76, "the_cell's_moment_μB": 1, "moment_on_the_guest_μB": 0.28, "highest_filled_orbital": {"eV": 2.8, "percent_on_the_guest": 46}, "lowest_empty_orbital": {"eV": 3.99, "percent_on_the_guest": 49}}, "-2": {"nearest_atoms_Å": {"N": [2.01, 2.02, 2.5], "Al": [2.61]}, "guest_off_its_site_Å": 0.54, "largest_move_of_a_host_atom_Å": 0.76, "the_cell's_moment_μB": 0, "highest_filled_orbital": {"eV": 2.85, "percent_on_the_guest": 47}, "lowest_empty_orbital": {"eV": 5.09, "percent_on_the_guest": 31}}}}, "HSE06": {"moments_and_shares": "Hirshfeld's and Voronoi's, in our DFT code", "nearest_atoms_of_the_replaced_atom_Å": {"N": [1.89, 1.89, 1.89, 1.9]}, "by_charge": {"+2": {"nearest_atoms_Å": {"N": [1.81, 1.81, 1.81, 1.82]}, "guest_off_its_site_Å": 0.01, "largest_move_of_a_host_atom_Å": 0.08, "the_cell's_moment_μB": 0, "highest_filled_orbital": {"eV": -0.29, "percent_on_the_guest": 0}, "lowest_empty_orbital": {"eV": 5.37, "percent_on_the_guest": 19}}, "0": {"nearest_atoms_Å": {"N": [1.91, 1.91, 1.91, 2.72]}, "guest_off_its_site_Å": 0.0, "largest_move_of_a_host_atom_Å": 0.81, "the_cell's_moment_μB": 0, "highest_filled_orbital": {"eV": 1.76, "percent_on_the_guest": 23}, "lowest_empty_orbital": {"eV": 5.79, "percent_on_the_guest": 24}}, "-2": {"nearest_atoms_Å": {"N": [1.99, 1.99, 2.51], "Al": [2.63]}, "guest_off_its_site_Å": 0.51, "largest_move_of_a_host_atom_Å": 0.77, "the_cell's_moment_μB": 0, "highest_filled_orbital": {"eV": 3.02, "percent_on_the_guest": 41}, "lowest_empty_orbital": {"eV": 5.86, "percent_on_the_guest": 24}}, "-4": {"nearest_atoms_Å": {"N": [2.07, 2.37], "Al": [2.39, 2.56, 2.56]}, "guest_off_its_site_Å": 0.71, "largest_move_of_a_host_atom_Å": 0.81, "the_cell's_moment_μB": 0, "highest_filled_orbital": {"eV": 3.18, "percent_on_the_guest": 38}, "lowest_empty_orbital": {"eV": 6.52, "percent_on_the_guest": 4}}}}, "DD-RSH-CAM": {"moments_and_shares": "Hirshfeld's and Voronoi's, in our DFT code", "nearest_atoms_of_the_replaced_atom_Å": {"N": [1.89, 1.89, 1.89, 1.9]}, "by_charge": {"+2": {"nearest_atoms_Å": {"N": [1.8, 1.8, 1.8, 1.81]}, "guest_off_its_site_Å": 0.0, "largest_move_of_a_host_atom_Å": 0.09, "the_cell's_moment_μB": 0, "highest_filled_orbital": {"eV": -0.3, "percent_on_the_guest": 0}, "lowest_empty_orbital": {"eV": 6.51, "percent_on_the_guest": 16}}, "0": {"nearest_atoms_Å": {"N": [1.9, 1.9, 1.9, 2.75]}, "guest_off_its_site_Å": 0.01, "largest_move_of_a_host_atom_Å": 0.83, "the_cell's_moment_μB": 0, "highest_filled_orbital": {"eV": 1.83, "percent_on_the_guest": 26}, "lowest_empty_orbital": {"eV": 6.79, "percent_on_the_guest": 23}}, "-2": {"nearest_atoms_Å": {"N": [1.98, 1.98, 2.55], "Al": [2.63]}, "guest_off_its_site_Å": 0.51, "largest_move_of_a_host_atom_Å": 0.78, "the_cell's_moment_μB": 0, "highest_filled_orbital": {"eV": 3.19, "percent_on_the_guest": 42}, "lowest_empty_orbital": {"eV": 6.88}}, "-4": {"nearest_atoms_Å": {"N": [2.06, 2.38], "Al": [2.39, 2.56, 2.56]}, "guest_off_its_site_Å": 0.73, "largest_move_of_a_host_atom_Å": 0.82, "the_cell's_moment_μB": 0, "highest_filled_orbital": {"eV": 3.37, "percent_on_the_guest": 39}, "lowest_empty_orbital": {"eV": 7.43, "percent_on_the_guest": 3}}}}}, "structure": {"host": {"relaxed_in": "r²SCAN", "relaxed_by": "our DFT code", "cell": {"a": 3.107, "c": 4.979}, "sites": [["Al", "2b", "1/3", "2/3", 0], ["N", "2b", "1/3", "2/3", 0.3816]], "starting_structure": "a measured one from the Crystallography Open Database"}, "defect_in_r²SCAN": {"supercell_vectors_Å": [[7.768, 2.691, -4.979], [-1.554, 8.072, -4.979], [7.768, 2.691, 4.979]], "the_16_nearest_atoms_from_the_guest_by_charge_Å": {"+2": [["N", -1.5, -0.86, -0.59], ["N", 1.5, -0.86, -0.58], ["N", 0.0, 1.73, -0.58], ["N", 0.0, 0.0, 1.84], ["N", 0.0, 0.0, -3.08], ["Al", -1.6, -0.92, 2.5], ["Al", 1.6, -0.92, 2.5], ["Al", 0.0, 1.85, 2.5], ["Al", 1.55, -0.89, -2.55], ["Al", -1.55, -0.89, -2.56], ["Al", 0.0, 1.79, -2.56], ["Al", 1.55, -2.74, 0.01], ["Al", -3.14, 0.03, 0.01], ["Al", -1.6, 2.71, 0.01], ["Al", 3.15, 0.03, 0.01], ["Al", -1.55, -2.74, 0.01]], "0": [["N", -1.56, -0.89, -0.7], ["N", -0.01, 1.8, -0.7], ["N", 1.56, -0.9, -0.7], ["N", 0.0, 0.0, 2.71], ["Al", -1.55, -2.68, 0.01], ["Al", 1.55, 2.68, 0.01], ["Al", -3.11, 0.01, 0.01], ["Al", -1.56, 2.69, 0.01], ["Al", 1.56, -2.69, 0.0], ["Al", 3.11, 0.0, 0.0], ["Al", 1.54, -0.89, -2.62], ["Al", -1.54, -0.89, -2.62], ["Al", 0.0, 1.78, -2.62], ["N", 0.0, 0.0, -3.19], ["Al", -1.58, -0.91, 2.64], ["Al", 0.0, 1.82, 2.64]], "-1": [["N", 1.35, -1.12, -0.87], ["N", -0.31, 1.72, -0.87], ["N", -2.03, -1.16, -0.84], ["N", -0.32, -0.18, 2.54], ["Al", 1.25, 2.49, -0.11], ["Al", 2.8, -0.16, -0.12], ["Al", -0.3, 1.65, 2.49], ["Al", 1.28, -1.08, 2.49], ["Al", 1.24, -2.87, -0.14], ["Al", -1.87, 2.51, -0.14], ["Al", 1.23, -1.07, -2.75], ["Al", -0.32, 1.61, -2.75], ["Al", -1.89, -1.09, 2.47], ["N", 2.79, 1.62, -0.72], ["N", 1.23, 2.52, 1.8], ["N", -0.32, -0.18, -3.31]], "-2": [["N", 1.26, -1.23, -0.97], ["N", -0.46, 1.7, -0.98], ["N", -0.41, -0.25, 2.46], ["Al", 1.12, 2.35, -0.18], ["Al", 2.63, -0.21, -0.19], ["N", -2.34, -1.34, -1.02], ["Al", -0.4, 1.58, 2.4], ["Al", 1.18, -1.14, 2.41], ["Al", 1.11, -2.93, -0.23], ["Al", -2.0, 2.44, -0.24], ["N", 1.13, 2.47, 1.74], ["N", 2.7, 1.57, -0.84], ["N", 2.72, -0.25, 1.74], ["Al", 1.11, -1.14, -2.83], ["Al", -0.45, 1.53, -2.83], ["Al", -2.0, -1.15, 2.35]]}}}, "notes": {"on all the methods": ["Charges from +2 to −4 were calculated, in a supercell of 64 atoms whose images lie 9.6 Å apart. There, at one mean-value k-point, away from Γ, VASP relaxed 112 defect structures with PBEsol, and then, with r²SCAN, the best at each charge that the defect held. A relaxation stops, often at its first step in the second functional, once it is predicted to gain under 4 meV more in the first or 8 meV in the second (16 after its first step), and that gain is counted. One that runs out of steps may have up to 50 meV left. The size correction (after Kumagai and Oba) uses a static permittivity of 7.8 to 9.2 by axis. Of the structures in PBEsol, 68 began from random distortions, at charges of +2, +1, 0, −1, −2, −3 and −4. Where PBEsol left other forms near the best there, the lowest few were relaxed in r²SCAN too. Last, 17 in PBEsol began from the best structure of a nearby charge. That stage found no clearly lower state that is counted. Since the first supercell's size can decide between close structures, one more of them, at a charge of −4, was relaxed in r²SCAN in a larger one too. No clearly lower state came of that.", "Only the nearest neighbours are listed, so longer bonds may be left out.", "Every value leaves out spin–orbit coupling, which in r²SCAN hardly changes the host's gap.", "The host was relaxed with its symmetry kept. On a coarser k-mesh that both codes took, VASP's gap with the supercell's PAW files differs from our DFT code's in HSE06 by −0.013 eV (−0.2%), and in DD-RSH-CAM by −0.056 eV (−0.9%). The conduction-band bottom is set by our DFT code's gap, so depths below it from VASP's cells would change by as much against VASP's own.", "DD-RSH-CAM's share of exact exchange comes from the electronic permittivity in r²SCAN, and wasn't made self-consistent. Fitted to the screening in the random-phase approximation on r²SCAN's bands, its inverse range is 1.43 Å⁻¹.", "The search can still miss a lower structure. In 91 settled defects of a random sample, twelve further random starting structures at each charge that they held lowered the least energy at some Fermi level by over 0.1 eV in 11, in r²SCAN's first supercell. The median of those falls was 0.4 eV (17% of the gap), and the largest 1.9 eV. Counting unstable charges too, 27 of 424 states fell by over 0.1 eV. This record's values include no such further random structures.", "To scale any error here, 0.1 eV is 1.8% of this crystal's gap in HSE06. The tests and other runs of ours that the methods' notes cite mostly used earlier builds of the programs."], "on r²SCAN": ["Aligned by the mean electrostatic potential, HSE06's valence-band top lies 0.65 eV below r²SCAN's, and its conduction-band bottom 0.04 eV above r²SCAN's, whose gap is 4.91 eV with the supercell's settings. Unless it is said below, a deep level stays put while those edges move, so its depth changes by that edge's shift.", "With r²SCAN, VASP also relaxed the states that are stable or nearly so in a larger supercell, of 156 atoms whose images lie 12.3 Å apart, and corrected them likewise. That changed their energies by −0.06 eV at +2, −0.05 eV at +1, +0.12 eV at 0, +0.07 eV at −1, +0.10 eV at −2, +0.14 eV at −3 and +0.24 eV at −4. The results include those changes, while the structures and the relaxation that follows a capture are the first cell's. Any other charge takes the change of the nearest one that was repeated. Counting from the valence-band top, the first cell alone gave (+2/0) at 3.18 eV; (0/−2) at 4.63 eV; (−2/−4) at 5.57 eV.", "The level (+2/0) takes more than one electron at once (negative U), and there the charge +1 lies 0.17 eV higher.", "At a charge of +2, it has 4 N at 1.83 Å, where Al had 4 N at 1.89 Å. At a charge of 0, it has 3 N at 1.93 Å, where Al had 4 N at 1.89 Å (of which 1 N is now 2.71 Å away), and one N atom has moved 0.8 Å away from the defect's site. At a charge of −1, with one unpaired electron and 77% of the atoms' spin on one As and one N, it has 2 N at 1.96 Å, where Al had 4 N at 1.89 Å (of which 2 N are now 2.48 to 2.57 Å away), and lies 0.4 Å off the site, and one N atom has moved 0.8 Å away from the defect's site. At a charge of −2, it has 2 N at 2.01 Å, where Al had 4 N at 1.89 Å (of which 2 N are now 2.50 to 2.88 Å away), and lies 0.5 Å off the site, and one N atom has moved 0.8 Å away from the defect's site.", "At a charge of −4 it or the atoms near it can rearrange, but the best such structure that was found misses being stable by 0.08 eV where it comes nearest: it has 2 N at 2.09 to 2.37 Å and 1 Al at 2.40 Å, where Al had 4 N at 1.89 Å (of which 2 N are now 2.88 Å away), and lies 0.7 Å off the site, and one N atom has moved 0.8 Å away from the defect's site.", "At a charge of 0 the defect can capture a hole from the valence-band top, which frees 3.09 eV. The atoms then move, by 3.9 amu^½ Å in mass-weighted distance, and give 1.25 eV to phonons, so the emission peaks at 1.84 eV. Of that relaxation, 0.26 eV is the correction for the cell's size, mostly for the ions' polarisation beyond it. The motion and its forces are only those within the cell. By the forces that set off that motion, the phonons' mean energy is 57 meV, and so the Huang–Rhys factor is 22. That makes the band 0.63 eV wide at half its height in the cold, and 0.70 eV at 300 K. The two states' parabolas cross 0.68 eV up, which is the classical barrier to capture without light. Any error in HSE06's gap passes into these energies. This capture is at the level (+1/0), 3.09 eV above the valence-band top and 2.50 eV below the conduction-band bottom. That isn't among the levels above, since the state at a charge of +1 misses being stable by 0.17 eV where it comes nearest. In that state, with one unpaired electron and 89% of the atoms' spin on one As and four N, it has 4 N at 1.97 Å, where Al had 4 N at 1.89 Å. Stiff modes rule the phonons' mean energy, so the Huang–Rhys factor is a lower bound. In our tests of an earlier version of this method in GaN, emission peaks were 0.15 to 0.9 eV too low, or 4 to 26% of its gap.", "N₂ is taken as no richer than at 1000 K and 1 bar, and all else is at 0 K. With the Fermi level less than 1.03 eV above the valence-band top its energy is below zero, so it would form until it had pushed the Fermi level back.", "The size correction reaches 3.4 eV in the first supercell, so the energy at a charge of −3 and −4 is less sure. The charge −1 is stable by only 0.01 eV, which is within this method's error, so it may not be stable at all. HSE06 often makes so wide a gap too narrow, by a few tenths of an eV or, in the widest, by over 2 eV, so levels may lie further from one edge or both than is given, and one just inside the true gap may be missed. The edges' error also passes into the formation energies of charged states, and of those with a shallow or localised carrier.", "The chemical potentials rest on energies at 0 K in r²SCAN, by our DFT code, of the elements, the host and any competing phases, each relaxed within its symmetry and searched for lower magnetic states in small cells. Those phases were picked from lists of known and predicted crystals by earlier calculations and learned potentials' estimates, so one may have been missed. Unmeasured cells that seem to be only the host with a little of the guest weren't counted."], "on HSE06": ["Our DFT code then relaxed the perfect cell and seven of the defect's structures in HSE06, on the same lattice. The perfect cell's atoms hardly moved. The valence-band top and the gap of 5.60 eV are HSE06's by our DFT code for the crystal's own cell, whose atoms were relaxed likewise, but on a k-mesh and with its symmetry kept. That hardly changed the gap.", "At each structure's end our DFT code searched for a lower electronic state, with the net spin free. The atoms were held in that search, so it can miss a state that is lower only once they have moved. For the states that count it found none more than 0.03 eV lower.", "With r²SCAN, VASP also relaxed the states that are stable or nearly so in a larger supercell, of 156 atoms whose images lie 12.3 Å apart, and corrected them likewise. That changed their energies by −0.06 eV at +2, −0.05 eV at +1, +0.12 eV at 0, +0.07 eV at −1, +0.10 eV at −2, +0.14 eV at −3 and +0.24 eV at −4. HSE06 wasn't run in that cell, and its energies at those charges are given the same changes. Any other charge takes the change of the nearest one that was repeated.", "As the Fermi level rises through the gap, the defect's charge goes from +2 to 0, then −2, then −4. (+2/0) lies 3.26 eV above the valence-band top and 2.34 eV below the conduction-band bottom. It takes more than one electron at once (negative U), and there the charge +1 lies 0.34 eV higher. (0/−2) lies 4.55 eV above the valence-band top and 1.04 eV below the conduction-band bottom. It takes more than one electron at once, but there the charge −1 lies 0.08 eV higher, so near that a negative U isn't shown. (−2/−4) lies 5.54 eV above the valence-band top and 0.06 eV below the conduction-band bottom. It takes more than one electron at once, but there the charge −3 lies 0.08 eV higher, so near that a negative U isn't shown.", "Counting from the valence-band top, the study from r²SCAN's energies, in the same gap, has (+2/0) at 3.27 eV; (0/−1) at 4.62 eV; (−1/−2) at 4.64 eV.", "At a charge of +2, it has 4 N at 1.81 Å, where Al had 4 N at 1.89 Å. At a charge of 0, it has 3 N at 1.91 Å, where Al had 4 N at 1.89 Å (of which 1 N is now 2.72 Å away), and one N atom has moved 0.8 Å away from the defect's site. At a charge of −2, it has 2 N at 1.99 Å, where Al had 4 N at 1.89 Å (of which 2 N are now 2.51 to 2.86 Å away), and lies 0.5 Å off the site, and one N atom has moved 0.8 Å away from the defect's site. At a charge of −4, it has 2 N at 2.07 to 2.37 Å and 1 Al at 2.39 Å, where Al had 4 N at 1.89 Å (of which 2 N are now 2.88 Å away), and lies 0.7 Å off the site, and one N atom has moved 0.8 Å away from the defect's site.", "The defect's own relaxation in HSE06 gained 0.02 eV at +2, 0.01 eV at +1, 0.02 eV at 0, 0.01 eV at −1, 0.02 eV at −2, 0.02 eV at −3 and 0.00 eV at −4.", "The following capture's numbers are only for information, and aren't settled, since one of its two states isn't counted as stable. At a charge of 0 the defect can capture a hole from the valence-band top, which frees 2.92 eV. Of that relaxation, 0.27 eV is the correction for the cell's size, mostly for the ions' polarisation beyond it. The motion and its forces are only those within the cell. By the forces that set off that motion, the phonons' mean energy is 59 meV, and so the Huang–Rhys factor is 22. That makes the band 0.65 eV wide at half its height in the cold, and 0.72 eV at 300 K. The two states' parabolas cross 0.50 eV up, which is the classical barrier to capture without light. Any error in HSE06's gap passes into these energies. This capture is at the level (+1/0), 2.92 eV above the valence-band top and 2.67 eV below the conduction-band bottom. That isn't among the levels above, since the state at a charge of +1 misses being stable by 0.34 eV where it comes nearest. In that state, with one unpaired electron and 77% of the atoms' spin on one As and four N, it has 4 N at 1.96 Å, where Al had 4 N at 1.89 Å.", "That near the conduction-band bottom, and at so high a charge, (−2/−4) may not lie in the gap at all, given the error of the correction for the cell's size.", "HSE06 often makes so wide a gap too narrow, by a few tenths of an eV or, in the widest, by over 2 eV, so levels may lie further from one edge or both than is given, and one just inside the true gap may be missed."], "on DD-RSH-CAM": ["Our DFT code then relaxed the perfect cell and seven of the defect's structures in DD-RSH-CAM, on the same lattice. The perfect cell's atoms hardly moved. The valence-band top and the gap of 6.40 eV are DD-RSH-CAM's by our DFT code for the crystal's own cell, whose atoms were relaxed likewise, but on a k-mesh and with its symmetry kept. That hardly changed the gap. DD-RSH-CAM's share of exact exchange falls from 100% at short range to 24% at long range, which is the inverse of the crystal's electronic permittivity, and is half way between at 0.3 Å.", "At each structure's end our DFT code searched for a lower electronic state, with the net spin free. The atoms were held in that search, so it can miss a state that is lower only once they have moved. For the states that count it found none more than 0.03 eV lower.", "With r²SCAN, VASP also relaxed the states that are stable or nearly so in a larger supercell, of 156 atoms whose images lie 12.3 Å apart, and corrected them likewise. That changed their energies by −0.06 eV at +2, −0.05 eV at +1, +0.12 eV at 0, +0.07 eV at −1, +0.10 eV at −2, +0.14 eV at −3 and +0.24 eV at −4. DD-RSH-CAM wasn't run in that cell, and its energies at those charges are given the same changes. Any other charge takes the change of the nearest one that was repeated.", "As the Fermi level rises through the gap, the defect's charge goes from +2 to 0, then −2, then −4. (+2/0) lies 3.95 eV above the valence-band top and 2.45 eV below the conduction-band bottom. It takes more than one electron at once (negative U), and there the charge +1 lies 0.43 eV higher. (0/−2) lies 5.18 eV above the valence-band top and 1.22 eV below the conduction-band bottom. It takes more than one electron at once, but there the charge −1 lies 0.09 eV higher, so near that a negative U isn't shown. (−2/−4) lies 6.15 eV above the valence-band top and 0.25 eV below the conduction-band bottom. It takes more than one electron at once, but there the charge −3 lies 0.08 eV higher, so near that a negative U isn't shown.", "Counting from the valence-band top, the study from r²SCAN's energies, in HSE06's gap of 5.6 eV, has (+2/0) at 3.27 eV; (0/−1) at 4.62 eV; (−1/−2) at 4.64 eV. That puts (+2/0) 2.33 eV, (0/−1) 0.98 eV and (−1/−2) 0.96 eV below HSE06's conduction-band bottom.", "At a charge of +2, it has 4 N at 1.81 Å, where Al had 4 N at 1.89 Å. At a charge of 0, it has 3 N at 1.90 Å, where Al had 4 N at 1.89 Å (of which 1 N is now 2.75 Å away), and one N atom has moved 0.8 Å away from the defect's site. At a charge of −2, it has 2 N at 1.98 Å, where Al had 4 N at 1.89 Å (of which 2 N are now 2.55 to 2.88 Å away), and lies 0.5 Å off the site, and one N atom has moved 0.8 Å away from the defect's site. At a charge of −4, it has 2 N at 2.06 to 2.38 Å and 1 Al at 2.39 Å, where Al had 4 N at 1.89 Å (of which 2 N are now 2.90 Å away), and lies 0.7 Å off the site, and one N atom has moved 0.8 Å away from the defect's site.", "The defect's own relaxation in DD-RSH-CAM gained 0.03 eV at +2, 0.02 eV at +1, 0.04 eV at 0, 0.03 eV at −1, 0.03 eV at −2, 0.03 eV at −3 and 0.01 eV at −4.", "The following capture's numbers are only for information, and aren't settled, since one of its two states isn't counted as stable. At a charge of 0 the defect can capture a hole from the valence-band top, which frees 3.52 eV. Of that relaxation, 0.28 eV is the correction for the cell's size, mostly for the ions' polarisation beyond it. The motion and its forces are only those within the cell. By the forces that set off that motion, the phonons' mean energy is 63 meV, and so the Huang–Rhys factor is 21. That makes the band 0.69 eV wide at half its height in the cold, and 0.75 eV at 300 K. The two states' parabolas cross 0.88 eV up, which is the classical barrier to capture without light. Any error in DD-RSH-CAM's gap passes into these energies. This capture is at the level (+1/0), 3.52 eV above the valence-band top and 2.88 eV below the conduction-band bottom. That isn't among the levels above, since the state at a charge of +1 misses being stable by 0.43 eV where it comes nearest. In that state, with one unpaired electron and 77% of the atoms' spin on one As and four N, it has 4 N at 1.96 Å, where Al had 4 N at 1.89 Å.", "That near the conduction-band bottom, and at so high a charge, (−2/−4) may not lie in the gap at all, given the error of the correction for the cell's size."]}, "run_times": ["HSE06 single point, with a search for lower states, in our DFT code (64 atoms): 76 s on 8 vCPUs (AMD EPYC).", "HSE06 relaxation, with a search for lower states, in our DFT code, 8 runs (64 atoms): 37 to 437 s each on 8 vCPUs (AMD EPYC, Intel Xeon).", "HSE06 band edges of the host in our DFT code, 2 runs (4 atoms): 5 to 7 s each on 16 vCPUs (AMD EPYC, Intel Xeon).", "HSE06 relaxation of the host's own cell in our DFT code (4 atoms): 16 s on 8 vCPUs (Intel Xeon).", "DD-RSH-CAM single point, with a search for lower states, in our DFT code (64 atoms): 127 s on 8 vCPUs (AMD EPYC).", "DD-RSH-CAM relaxation, with a search for lower states, in our DFT code, 8 runs (64 atoms): 60 to 718 s each on 8 vCPUs (AMD EPYC, Intel Xeon).", "DD-RSH-CAM band edges of the host in our DFT code (4 atoms): 6 s on 16 vCPUs (AMD EPYC).", "DD-RSH-CAM relaxation of the host's own cell in our DFT code (4 atoms): 20 s on 8 vCPUs (Intel Xeon).", "HSE06 single point, with a search for lower states, in our DFT code (64 atoms): 10 s on one H200.", "DD-RSH-CAM single point, with a search for lower states, in our DFT code (64 atoms): 15 s on one H200.", "HSE06 single point of a reference in our DFT code, 2 runs (1 to 2 atoms): 12 to 65 s each on 8 vCPUs (AMD EPYC).", "r²SCAN single point, with a search for lower states, in our DFT code, 5 runs (64 atoms): 30 to 56 s each on 8 vCPUs (AMD EPYC, Intel Xeon).", "r²SCAN single point of a reference in our DFT code, 2 runs (1 to 2 atoms): 3 to 7 s each on 8 vCPUs (AMD EPYC).", "G₀W₀ of the host in our DFT code (4 atoms): 4 s on 16 vCPUs (AMD EPYC).", "G₀W₀ of a doped supercell in our DFT code, 3 runs (64 atoms): 36 to 84 s each on 16 vCPUs (AMD EPYC, Intel Xeon)."]}